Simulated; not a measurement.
{"material": "amorphous Ge₃₁As₁₂Te₄₇Se₁₀", "family": "infrared chalcogenide glasses", "design": {"base": "Te", "second": "As", "second_percent": 12, "third": "Se", "third_percent": 10, "fourth": "Ge", "fourth_percent": 31}, "nominal_atomic_percent": {"As": 12.0, "Ge": 31.0, "Se": 10.0, "Te": 47.0}, "method": "One cell of this glass, which learned potentials quenched from the melt and DFT then relaxed. One cell's values scatter about the glass's. The melts were cooled under a load, which was chosen to bring six trial glasses near their measured densities. So fast a quench leaves more disorder than a real glass has, and the composition may really crystallise or unmix. VASP then calculated the cells in r²SCAN+rVV10 at one k-point, without spin. A cell counts as relaxed if no force is over 0.15 eV/Å. A learned potential proposes how the ions follow a strain or a field, and directions in which it slides are pinned. That can leave one cell's modulus a fifth too high. The moduli are Voigt's averages, an upper bound. Neighbours are counted within 0.4 Å of the sum of their covalent radii but not across four-membered rings, and their means are over the atoms. The mean bond length averages each kind of bond's median. The formation energy is from the elements' crystals and molecules, whose runs had their own cutoff and k-meshes, with no correction. The electrons' responses are plain r²SCAN's. The spectrum is of independent electrons on a finer mesh, with the empty bands raised by HSE06's shift. Tauc's line is fitted where α is 100,000 to 400,000 per cm. The index is at 1550 nm, from that spectrum alone. The index leaves out the defects' absorption, below the Tauc gap or under 0.25 eV in r²SCAN. A nearly gapless cell's index can be a fifth from the others'.", "check_against_measurements": {"summary": "Against measurements on chalcogenide films and glasses, this method's mean error, and its root-mean-square error in a change, were: density 3% low and 4% (32 cases, and 1 with no value); Young's modulus 14% low and 20% (32 cases); index 7% high and 11% (18 cases); dielectric constant κ 4% high and 24% (8 cases, and 2 with no value); Tauc gap 22% low and 29% (27 cases). Over amorphous materials of all sorts, they were 1% high and 2% for 50 bond lengths, and 1% high and 13% for 53 coordination numbers. Between like materials the Tauc gap did no better than predicting no change. There were too few cases to judge dielectric constant κ. No formation energy or thermal conductivity was compared.", "properties": {"density": {"bar": "met", "least_change_taken_as_resolved": "10%"}, "Young's modulus": {"bar": "missed, with an error in a change of 20%, against a bar of 13% and 44% for predicting no change", "least_change_taken_as_resolved": "22%"}, "refractive index": {"bar": "missed, with an error in a change of 11%, against a bar of 3.5% and 22% for predicting no change", "least_change_taken_as_resolved": "13%"}, "mean bond length": {"bar": "missed, with an error in a change of 2.7% among films, against a bar of 2% and 22% for predicting no change", "least_change_taken_as_resolved": "4%"}, "mean coordination number": {"bar": "missed, with an error in a change of 13% (15% among films), against a bar of 10% and 69% for predicting no change", "least_change_taken_as_resolved": "17%"}}, "failed": {"Tauc gap, between like materials": "an error in a change of 29%, against a bar of 9% and 24% for predicting no change"}}, "atoms_in_the_cell": {"As": 12, "Ge": 31, "Se": 10, "Te": 47}, "density_g_per_cm3": 5.067, "youngs_modulus_gpa": 22.257, "mean_coordination": 2.74, "mean_bond_length_angstrom": 2.588, "formation_energy_ev_per_atom": 0.019, "static_dielectric_constant": 17.203, "refractive_index": 3.793, "tauc_gap_ev": 0.806, "bulk_modulus_gpa": 15.483, "shear_modulus_gpa": 8.829, "electronic_dielectric_constant": 11.754, "hse06_gap_between_levels_at_gamma_ev": 0.784, "failures": [], "structure_from_the_learned_potential": {"cubic_cell_side_angstrom": 14.809, "positions_angstrom": {"As": [[7.115, 10.635, 9.543], [14.762, 9.33, 7.106], [13.047, 7.355, 13.822], [3.556, 1.121, 2.945], [9.063, 11.951, 7.564], [0.312, 14.365, 0.433], [8.268, 1.654, 14.205], [4.739, 8.87, 3.793], [5.575, 14.726, 2.078], [11.075, 7.743, 6.371], [7.863, 5.874, 12.53], [6.767, 12.705, 8.282]], "Ge": [[7.198, 11.721, 3.718], [13.598, 12.092, 12.651], [1.839, 7.115, 4.515], [7.97, 2.118, 6.061], [13.372, 12.692, 5.195], [3.916, 14.144, 10.661], [6.053, 4.693, 13.872], [8.518, 9.017, 2.683], [10.935, 6.629, 8.556], [10.654, 14.104, 13.632], [10.851, 6.846, 0.114], [0.324, 13.894, 3.924], [0.028, 0.526, 7.034], [2.764, 2.808, 8.623], [9.785, 13.451, 9.568], [3.74, 10.511, 9.892], [8.664, 5.05, 2.831], [7.21, 1.81, 1.644], [11.162, 14.762, 11.271], [4.205, 7.743, 12.481], [3.843, 4.816, 9.829], [8.76, 4.501, 6.331], [1.198, 9.21, 13.479], [9.634, 13.658, 5.9], [11.705, 2.941, 13.611], [6.531, 1.597, 8.539], [12.125, 3.271, 7.387], [2.494, 0.575, 14.465], [11.248, 9.97, 10.08], [13.497, 7.274, 6.563], [3.958, 4.274, 5.709]], "Se": [[1.902, 3.548, 6.522], [3.526, 5.584, 3.799], [7.521, 5.92, 4.891], [9.124, 5.104, 8.654], [10.39, 4.471, 0.166], [10.281, 7.832, 10.5], [11.415, 1.063, 0.262], [9.782, 11.531, 11.171], [4.171, 0.741, 8.402], [8.265, 14.072, 14.055]], "Te": [[6.202, 3.548, 10.396], [11.132, 12.973, 3.932], [2.433, 8.34, 10.634], [13.71, 14.391, 11.421], [13.341, 13.284, 7.724], [14.262, 3.454, 13.396], [4.678, 13.924, 14.573], [11.695, 10.194, 7.503], [2.31, 8.015, 6.881], [8.681, 7.924, 13.946], [14.164, 10.223, 4.696], [3.004, 2.766, 0.963], [14.249, 6.14, 4.348], [10.808, 7.744, 2.602], [1.118, 12.402, 1.942], [2.144, 12.477, 9.445], [3.853, 9.582, 14.288], [0.428, 1.803, 9.255], [5.381, 5.325, 7.638], [7.37, 14.444, 10.306], [5.218, 9.744, 7.867], [13.97, 9.094, 0.714], [2.288, 1.184, 11.963], [4.66, 11.442, 3.347], [3.576, 5.423, 13.497], [9.159, 2.322, 3.382], [8.514, 11.339, 1.479], [11.82, 11.946, 14.573], [2.411, 8.705, 2.552], [13.596, 2.154, 5.47], [10.119, 1.036, 7.267], [5.221, 2.249, 4.659], [7.335, 14.073, 4.767], [13.438, 5.671, 8.684], [6.301, 7.892, 1.853], [11.163, 4.791, 5.33], [8.181, 9.802, 5.196], [14.403, 5.584, 0.334], [1.301, 11.87, 13.277], [14.525, 1.14, 2.459], [5.57, 11.117, 11.656], [10.705, 2.527, 11.212], [5.874, 2.149, 13.004], [6.345, 7.347, 11.016], [6.179, 4.241, 1.7], [2.073, 14.299, 5.792], [13.641, 10.036, 11.069]]}}, "structure_relaxed_by_dft": {"cubic_cell_side_angstrom": 14.823, "positions_angstrom": {"As": [[7.182, 10.565, 9.591], [14.752, 9.477, 7.09], [13.244, 7.312, 14.016], [3.508, 1.047, 2.827], [9.085, 12.222, 7.801], [0.356, 14.223, 0.351], [8.245, 1.746, 14.215], [4.805, 8.778, 3.731], [5.584, 14.682, 2.105], [11.118, 7.79, 6.367], [7.904, 5.885, 12.677], [6.697, 12.705, 8.462]], "Ge": [[7.159, 11.781, 3.794], [13.594, 11.982, 12.596], [1.845, 7.169, 4.472], [7.994, 2.304, 5.741], [13.344, 12.765, 5.124], [3.865, 13.967, 10.466], [6.038, 4.748, 14.015], [8.59, 9.073, 2.709], [10.928, 6.637, 8.527], [10.725, 14.186, 13.721], [10.959, 6.929, 0.149], [0.318, 13.927, 3.872], [0.001, 0.545, 6.976], [2.787, 2.774, 8.689], [9.642, 13.447, 9.912], [3.743, 10.383, 9.848], [8.434, 5.32, 2.7], [7.207, 1.806, 1.662], [11.199, 14.787, 11.347], [4.22, 7.761, 12.563], [3.976, 4.724, 9.931], [8.824, 4.593, 6.19], [1.191, 9.208, 13.55], [9.645, 13.865, 6.052], [11.701, 3.049, 13.566], [6.558, 1.426, 8.56], [12.186, 3.223, 7.334], [2.545, 0.327, 14.375], [11.21, 9.918, 10.086], [13.545, 7.366, 6.628], [3.926, 4.242, 5.757]], "Se": [[1.872, 3.578, 6.618], [3.56, 5.608, 3.881], [7.528, 6.096, 4.88], [9.14, 5.047, 8.55], [10.392, 4.555, 0.131], [10.086, 7.841, 10.385], [11.522, 1.183, 0.231], [9.836, 11.467, 11.337], [4.139, 0.686, 8.36], [8.335, 14.162, 14.142]], "Te": [[6.304, 3.38, 10.463], [11.046, 13.18, 3.999], [2.503, 8.181, 10.63], [13.68, 14.142, 11.132], [13.325, 13.293, 7.67], [14.196, 3.723, 13.228], [4.804, 13.815, 14.616], [11.629, 10.231, 7.517], [2.266, 8.183, 6.804], [8.779, 8.0, 13.946], [14.137, 10.277, 4.647], [3.083, 2.61, 0.73], [14.297, 6.16, 4.421], [10.914, 7.856, 2.619], [1.132, 12.326, 1.968], [2.117, 12.28, 9.228], [3.878, 9.715, 14.273], [0.39, 1.805, 9.234], [5.4, 5.251, 7.669], [7.2, 14.378, 10.571], [5.345, 9.665, 7.874], [14.037, 9.253, 0.761], [2.324, 0.985, 11.877], [4.642, 11.374, 3.35], [3.556, 5.516, 13.696], [9.219, 2.526, 3.28], [8.52, 11.42, 1.561], [11.93, 12.03, 14.641], [2.512, 8.568, 2.371], [13.463, 2.014, 5.327], [9.983, 1.314, 7.329], [5.159, 2.209, 4.626], [7.288, 14.118, 4.921], [13.446, 5.889, 8.836], [6.424, 7.892, 1.771], [11.269, 4.844, 5.316], [8.125, 9.804, 5.194], [14.355, 5.376, 0.569], [1.305, 11.841, 13.172], [14.666, 1.126, 2.312], [5.552, 11.04, 11.655], [10.748, 2.524, 11.158], [5.782, 2.188, 13.111], [6.36, 7.289, 11.128], [6.031, 4.174, 1.783], [2.067, 14.319, 5.742], [13.552, 9.793, 11.186]]}}, "run_times": ["melt and quench on a learned NEP in LAMMPS, and an anneal on PET-MAD-S 1.6, 6 runs (100 atoms): 987 to 1,031 s each on 4 vCPUs (AMD EPYC).", "r²SCAN+rVV10 relaxation in VASP, 6 runs (100 atoms): 423 to 1,277 s each on 16 vCPUs (AMD EPYC, Intel Xeon).", "r²SCAN response to a field in VASP, with no result: 162 s on 16 vCPUs (AMD EPYC).", "r²SCAN+rVV10 elastic constants in VASP, 6 runs (100 atoms): 854 to 1,339 s each on 16 vCPUs (AMD EPYC, Intel Xeon).", "HSE06 levels in VASP, 4 runs (100 atoms): 171 to 269 s each on 16 vCPUs (AMD EPYC).", "r²SCAN optical spectrum in VASP, 4 runs (100 atoms): 459 to 985 s each on 16 vCPUs (AMD EPYC).", "r²SCAN response to a field in VASP, 3 runs (100 atoms): 1,473 to 3,266 s each on 16 vCPUs (AMD EPYC, Intel Xeon).", "r²SCAN+rVV10 force constants in VASP, 3 runs (100 atoms): 476 to 681 s each on 16 vCPUs (AMD EPYC)."]}